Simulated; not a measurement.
{"formula": "MgHg2S3", "space_group": "Imm2", "property": "point defect", "of": {"defect": "Gd on Hg's site"}, "method": {"name": "r²SCAN+rVV10 supercell at one k-point, searched from several starting structures in PBEsol, corrected for its size, and set against HSE06's band edges, with the 4f electrons of Gd held in the core, as many as Gd³⁺ has, but put in the valence for a final correction to the energy", "program": "VASP 6.6.1, with our DFT code for the band edges and the permittivity, and pydefect 0.10.1 for the correction", "known_error": "This sort of defect wasn't checked systematically, but donors' levels deeper than 0.1 eV were 0.4 eV from measured ones on average, and anion vacancies' 0.6 eV; any level at which the 4f shell of Gd gains or loses an electron is missing, and so is any charge that needs one; formation energies were 0.5 eV off for Schottky and Frenkel pairs, nearly all in halides, and a like calculation of neutral oxygen vacancies was 0.8 eV off. The correction for Gd's 4f electrons hasn't been checked against measurement."}, "notes": ["Charges from +1 to −1 were calculated, in a supercell of 48 atoms whose images lie 10.1 Å apart. There, at one mean-value k-point, away from Γ, VASP relaxed ten defect structures with PBEsol, and then, with r²SCAN+rVV10, the best at each charge that the defect held. A relaxation stops, often at its first step in the second functional, once it is predicted to gain under 4 meV more in the first or 8 meV in the second, and that gain is counted. One that runs out of steps may have up to 50 meV left. The size correction (after Kumagai and Oba) uses a static permittivity of 13.0 to 15.6 by axis.", "Only the nearest neighbours are listed, so longer bonds may be left out.", "The remaining notes are on the crystal's structure and ground state.", "Without spin–orbit coupling, a narrow gap in r²SCAN+rVV10 of a compound of Sb, Te, Hg or Tl can be too wide as well as too narrow."], "caution": "Some of these results are doubtful; see the notes after them.", "values": {"host_band_gap_eV": 1.54, "stable_charges": [1, 0], "transition_levels": [{"charges": "+1/0", "above_valence_band_eV": 1.53, "below_conduction_band_eV": 0.01, "kind": "shallow donor"}], "formation_energy_with_fermi_level_at_valence_band_top_eV": {"+1": -0.04, "0": 1.48}, "formation_energy_with_fermi_level_in_mid_gap_eV": 0.72, "growth_for_these_energies": {"favours_the_defect": "most", "chemical_potentials_from_elements_at_0_K_eV": {"Gd": -5.25, "Hg": 0.0}, "in_equilibrium_with": ["the phases into which the crystal would decompose, in its place", "elemental Hg", "solid HgS from the Materials Project", "solid Gd₂S₃ from the Materials Project"]}}, "structure": {"cell": {"a": 4.125, "b": 12.313, "c": 5.781}, "sites": [["Mg", "2a", 0, 0, 0], ["Hg", "4d", 0, 0.3348, 0.0057], ["S", "2b", 0, 0.5, 0.2739], ["S", "4d", 0, 0.161, 0.2455]], "relaxed_in": "r²SCAN+rVV10", "starting_structure": "a calculated one from the Alexandria database"}, "ground_state": {"method": "r²SCAN+rVV10", "program": "our DFT code", "energy_above_hull_meV_per_atom": 54, "magnetic_order": "none"}, "notes_on_the_results": {"notes": ["Aligned by the mean electrostatic potential, HSE06's valence-band top lies 0.36 eV below r²SCAN+rVV10's, and its conduction-band bottom 0.25 eV above r²SCAN+rVV10's, whose gap is 0.93 eV with the supercell's settings. These values leave out spin–orbit coupling, which narrows the ground state's gap by 0.02 eV. Unless it is said below, a deep level stays put while those edges move, so its depth changes by that edge's shift.", "The level (+1/0) is shallow: no deeper state of its electron was found by a search that began in PBEsol, and a hydrogen-like model with a calculated band mass of 0.15 free-electron masses binds it by roughly 0.01 eV.", "At a charge of +1, it has 4 S at 2.63 Å, where Hg had 4 S at 2.55 Å.", "These energies put the crystal 54 meV per atom above its competing phases of other formulas, so it is taken as level with them, which narrows the chemical potentials' range or fixes them.", "The 4f electrons of Gd are held in the core, so any band edge, level or trapping that they would bring is left out. But the competing phases have those electrons in the valence. So VASP repeated the finished supercell that way at a charge of +1, with the atoms held and seven more unpaired electrons, and likewise the ferromagnetic metal. That moved the formation energy by +0.20 eV at +1, which the energies here include. The change at +1 is taken to hold at a charge of 0 too, where Gd's own state is much the same. The change wasn't calculated at a charge of −1, where Gd's share of the defect's electrons, or of their spin, may differ. An energy or a crossing that is quoted there borrows another charge's change. That matters most where Gd has an unpaired electron, which may gain a few tenths of an eV by aligning with the 4f spin. Each charge's spin and structure were chosen with the 4f electrons still in the core. At a charge of −1 the extra electrons spread widely from each of the search's usual starting structures that settled in PBEsol, whose conduction band lies too low. So three distorted starting structures were relaxed again at a k-point where that band lies 0.56 eV higher. The lowest structure that kept those electrons localised was relaxed in r²SCAN+rVV10 at the usual k-point, and kept them there too.", "With the Fermi level at the valence-band top, the formation energy is roughly 4.27 eV at a charge of −1. By these runs that charge is never stable, and in a larger cell the defect may not keep it.", "With the Fermi level less than 0.04 eV above the valence-band top its energy is below zero, so it would form until it had pushed the Fermi level back. No growth is in equilibrium with so unstable a crystal. Its own atoms' chemical potentials are on average 0.05 eV higher than those that are used, and one element's may be many times that, which would shift the formation energies, but not the levels.", "Another form of this crystal is 1 meV per atom lower, so this one may be unstable to a distortion that this supercell can't hold."]}, "run_times": {"this_property": ["Our DFT code, r²SCAN single point, 2 runs (6 atoms): 4 s (64 k-points) and 12 s (243 k-points) on 4 vCPUs (Intel Xeon 6975P-C).", "Our DFT code, r²SCAN single point with band energies (6 atoms, 144 k-points, bands at 162 k-points): 7 s on 16 vCPUs (AMD EPYC).", "Our DFT code, r²SCAN single point with band energies (6 atoms, 144 k-points, bands at 4 k-points): 7 s on 4 vCPUs (Intel Xeon Platinum 8488C).", "Our DFT code, HSE06 single point (6 atoms, 135 k-points): 48 s on 16 vCPUs (AMD EPYC).", "Our DFT code, r²SCAN single point with band energies (6 atoms, 135 k-points, bands at 4 k-points): 10 s on 4 vCPUs (AMD EPYC).", "Our DFT code, r²SCAN DFPT Γ-point phonons, permittivity and Born charges with their ground state (6 atoms, 144 k-points, 972-point k-mesh for the density and further k-points of its own for the field's response): 58 s on 16 vCPUs (AMD EPYC).", "pydefect, finite-size charge corrections, 11 runs: 2 to 4 s each on 4 vCPUs (AMD EPYC), summing to 28 s.", "Its runs, timed or not, include those on the perfect crystal, and any on an element, but not those behind its hull of competing phases."]}}